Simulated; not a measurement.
{"material": "amorphous Nb₆₁Si₂₆Zr₁₃ oxide", "family": "optical oxide films and glasses", "design": {"base": "Nb", "second": "Si", "second_percent": 26, "third": "Zr", "third_percent": 13, "fourth": null, "fourth_percent": 0}, "nominal_atomic_percent": {"Nb": 18.46, "O": 69.74, "Si": 7.87, "Zr": 3.93}, "method": "One cell of this glass, which learned potentials quenched from the melt and DFT then relaxed. One cell's values scatter about the glass's. Springs kept the hot anions from pairing. So fast a quench leaves more disorder than a real glass has, and the composition may really crystallise or unmix. VASP then calculated the cells in r²SCAN+rVV10 at one k-point, without spin. A learned potential proposes how the ions follow a strain or a field, and directions in which it slides are pinned. That can leave one cell's modulus a fifth too high. The moduli are Voigt's averages, an upper bound. Neighbours are counted within 1.32 times the cation's usual distance to its three nearest anions, and their means are over the cations. The mean bond length averages each kind of bond's median. The formation energy is from the elements' crystals and molecules, with no correction. The electrons' responses are plain r²SCAN's. The spectrum is of independent electrons on a finer mesh, with the empty bands raised by HSE06's shift. Tauc's line is fitted where α is 30,000 to 200,000 per cm, and no gap is given where it ends well below the cells' lowest transitions. The index is at 633 nm, from ε∞ in a finite field, with that spectrum's dispersion.", "check_against_measurements": {"summary": "Against measurements on dense films and bulk glasses of oxides and oxynitrides, this method's mean error, and its root-mean-square error in a change, were: density 1% low and 5% (45 cases); Young's modulus 18% low and 21% (29 cases); index 1% high and 3% (34 cases); dielectric constant κ 3% low and 37% (76 cases); Tauc gap 13% low and 23% (31 cases, and 1 with no value). Over amorphous materials of all sorts, they were 1% high and 2% for 50 bond lengths, and 1% high and 13% for 53 coordination numbers. No formation energy or thermal conductivity was compared.", "properties": {"density": {"bar": "met", "least_change_taken_as_resolved": "12%"}, "Young's modulus": {"bar": "missed, with an error in a change of 21% (23% among films), against a bar of 11% and 64% for predicting no change", "least_change_taken_as_resolved": "26%"}, "refractive index": {"bar": "missed, with an error in a change of 4.1% among films, against a bar of 3.5% and 19% for predicting no change", "least_change_taken_as_resolved": "7%"}, "dielectric constant κ": {"bar": "missed, with an error in a change of 37% (45% among films), against a bar of 15% and 90% for predicting no change", "least_change_taken_as_resolved": "57%"}, "Tauc gap": {"bar": "missed, with an error in a change of 23%, against a bar of 9% and 39% for predicting no change", "least_change_taken_as_resolved": "26%"}, "mean bond length": {"bar": "missed, with an error in a change of 2.7% among films, against a bar of 2% and 22% for predicting no change", "least_change_taken_as_resolved": "4%"}, "mean coordination number": {"bar": "missed, with an error in a change of 13% (15% among films), against a bar of 10% and 69% for predicting no change", "least_change_taken_as_resolved": "17%"}}}, "atoms_in_the_cell": {"Nb": 18, "O": 69, "Si": 8, "Zr": 4}, "density_g_per_cm3": 3.821, "youngs_modulus_gpa": 56.551, "mean_coordination": 4.9, "mean_bond_length_angstrom": 1.881, "formation_energy_ev_per_atom": -2.963, "static_dielectric_constant": 12.719, "refractive_index": 1.95, "tauc_gap_ev": 4.588, "bulk_modulus_gpa": 42.181, "shear_modulus_gpa": 22.15, "electronic_dielectric_constant": 3.646, "hse06_gap_between_levels_at_gamma_ev": 4.477, "failures": [], "structure_from_the_learned_potential": {"cubic_cell_side_angstrom": 11.33, "positions_angstrom": {"Nb": [[3.168, 2.613, 3.237], [3.321, 6.899, 6.102], [5.02, 10.926, 7.583], [10.791, 4.06, 2.748], [9.679, 4.101, 8.52], [0.875, 4.067, 5.922], [4.441, 7.604, 8.852], [3.027, 4.737, 10.795], [9.913, 0.337, 1.422], [2.369, 1.014, 6.432], [8.576, 4.747, 4.974], [8.001, 7.314, 8.829], [4.418, 7.867, 2.178], [1.834, 9.162, 11.247], [7.759, 1.736, 3.218], [5.785, 4.455, 1.444], [10.677, 0.85, 7.415], [6.507, 10.049, 4.067]], "O": [[6.149, 6.84, 9.124], [10.665, 4.256, 4.808], [6.241, 2.321, 10.947], [4.242, 1.54, 7.208], [4.498, 3.927, 3.736], [1.238, 0.979, 7.936], [4.759, 7.824, 6.93], [8.498, 1.677, 1.457], [6.711, 4.787, 11.161], [9.616, 2.271, 7.671], [4.584, 4.873, 6.245], [4.362, 6.531, 4.456], [6.078, 11.078, 0.067], [7.957, 9.341, 4.956], [1.303, 10.857, 5.325], [1.636, 3.496, 3.502], [7.959, 8.634, 10.125], [8.256, 2.733, 4.678], [2.927, 3.867, 9.178], [5.659, 8.17, 0.833], [3.963, 1.149, 10.533], [6.306, 0.601, 3.691], [2.969, 6.535, 2.039], [9.848, 8.335, 8.016], [2.31, 8.368, 5.58], [10.786, 1.221, 11.286], [1.744, 2.453, 11.155], [0.298, 9.065, 10.065], [0.419, 5.752, 2.547], [9.149, 6.529, 4.917], [4.07, 6.122, 10.405], [1.48, 5.534, 0.136], [11.048, 3.397, 9.686], [11.052, 8.785, 5.219], [3.131, 1.383, 4.559], [2.452, 3.065, 6.535], [7.658, 7.606, 7.079], [3.042, 6.503, 7.98], [9.097, 10.255, 0.647], [0.447, 1.877, 5.718], [9.05, 4.575, 2.917], [9.161, 5.844, 9.162], [7.236, 9.623, 2.446], [5.79, 3.791, 8.813], [5.993, 0.645, 8.911], [0.009, 4.556, 7.426], [0.933, 7.922, 1.064], [3.135, 1.425, 1.74], [0.029, 11.004, 2.458], [9.043, 0.248, 3.42], [8.71, 4.542, 6.818], [1.931, 11.07, 0.017], [10.727, 2.166, 3.076], [5.667, 6.036, 2.269], [4.975, 8.984, 3.666], [2.995, 8.457, 10.048], [10.289, 10.847, 8.707], [8.286, 3.367, 9.587], [4.005, 3.908, 0.932], [5.955, 10.596, 6.098], [3.24, 10.693, 6.972], [6.709, 5.075, 4.721], [1.893, 5.577, 5.616], [5.032, 9.458, 8.823], [0.835, 9.394, 7.522], [10.99, 3.683, 0.905], [3.244, 9.065, 1.416], [9.948, 11.28, 5.987], [6.579, 3.135, 2.418]], "Si": [[1.426, 6.457, 1.529], [0.104, 2.676, 11.062], [5.106, 5.101, 4.704], [5.579, 0.928, 10.448], [6.781, 3.57, 10.054], [1.051, 9.341, 5.909], [10.964, 9.356, 8.631], [2.687, 1.15, 0.198]], "Zr": [[10.957, 0.515, 4.259], [4.186, 3.508, 7.679], [7.163, 9.515, 0.432], [9.241, 8.221, 5.887]]}}, "structure_relaxed_by_dft": {"cubic_cell_side_angstrom": 11.352, "positions_angstrom": {"Nb": [[3.164, 2.619, 3.241], [3.363, 6.921, 6.115], [5.033, 10.944, 7.591], [10.83, 4.063, 2.762], [9.685, 4.108, 8.527], [0.885, 4.083, 5.937], [4.465, 7.614, 8.885], [3.041, 4.735, 10.82], [9.922, 0.331, 1.437], [2.375, 1.013, 6.466], [8.601, 4.762, 4.966], [8.035, 7.341, 8.836], [4.432, 7.888, 2.167], [1.839, 9.18, 11.267], [7.786, 1.756, 3.224], [5.79, 4.461, 1.459], [10.688, 0.874, 7.422], [6.514, 10.08, 4.061]], "O": [[6.179, 6.866, 9.147], [10.686, 4.266, 4.827], [6.257, 2.322, 10.975], [4.234, 1.536, 7.231], [4.508, 3.933, 3.732], [1.242, 0.977, 7.958], [4.789, 7.845, 6.939], [8.523, 1.686, 1.463], [6.717, 4.793, 11.195], [9.602, 2.277, 7.68], [4.594, 4.878, 6.255], [4.37, 6.531, 4.461], [6.069, 11.098, 0.085], [7.965, 9.355, 4.943], [1.316, 10.881, 5.352], [1.624, 3.498, 3.517], [7.972, 8.675, 10.115], [8.283, 2.748, 4.694], [2.924, 3.881, 9.192], [5.662, 8.177, 0.805], [3.969, 1.163, 10.565], [6.331, 0.618, 3.681], [2.987, 6.542, 2.024], [9.865, 8.36, 8.041], [2.316, 8.38, 5.608], [10.809, 1.223, 11.332], [1.745, 2.46, 11.157], [0.298, 9.087, 10.086], [0.437, 5.755, 2.555], [9.164, 6.553, 4.899], [4.077, 6.132, 10.434], [1.488, 5.531, 0.135], [11.045, 3.389, 9.708], [11.071, 8.815, 5.246], [3.125, 1.405, 4.576], [2.45, 3.071, 6.566], [7.674, 7.606, 7.079], [3.09, 6.503, 7.997], [9.097, 10.286, 0.647], [0.444, 1.876, 5.741], [9.082, 4.585, 2.927], [9.167, 5.85, 9.179], [7.237, 9.652, 2.437], [5.782, 3.796, 8.85], [5.991, 0.639, 8.936], [0.017, 4.546, 7.454], [0.941, 7.931, 1.057], [3.113, 1.435, 1.748], [0.025, 11.003, 2.467], [9.061, 0.247, 3.428], [8.759, 4.566, 6.822], [1.932, 11.095, 0.02], [10.741, 2.158, 3.088], [5.672, 6.053, 2.269], [4.992, 8.995, 3.658], [3.012, 8.479, 10.072], [10.312, 10.884, 8.713], [8.29, 3.376, 9.595], [4.014, 3.904, 0.937], [5.957, 10.632, 6.086], [3.245, 10.701, 7.007], [6.726, 5.082, 4.73], [1.903, 5.585, 5.65], [5.051, 9.469, 8.83], [0.836, 9.427, 7.544], [11.034, 3.681, 0.924], [3.249, 9.077, 1.407], [9.972, 11.303, 5.996], [6.624, 3.166, 2.441]], "Si": [[1.437, 6.462, 1.522], [0.101, 2.678, 11.086], [5.12, 5.1, 4.712], [5.585, 0.93, 10.476], [6.788, 3.579, 10.086], [1.062, 9.36, 5.935], [10.985, 9.388, 8.653], [2.684, 1.157, 0.197]], "Zr": [[10.981, 0.506, 4.265], [4.189, 3.516, 7.697], [7.168, 9.529, 0.416], [9.246, 8.241, 5.888]]}}, "run_times": ["melt and quench on the learned potential PET-MAD-S 1.6, 6 runs (96 to 103 atoms): 3,852 to 4,677 s each on 4 vCPUs (Intel Xeon).", "r²SCAN+rVV10 relaxation in VASP, 6 runs (96 to 103 atoms): 295 to 585 s each on 16 vCPUs (AMD EPYC, Intel Xeon).", "r²SCAN response to a field in VASP, 4 runs (96 to 99 atoms): 1,365 to 2,463 s each on 16 vCPUs (Intel Xeon).", "r²SCAN+rVV10 force constants in VASP, 4 runs (96 to 99 atoms): 456 to 862 s each on 16 vCPUs (AMD EPYC, Intel Xeon).", "r²SCAN+rVV10 elastic constants in VASP, 6 runs (96 to 103 atoms): 795 to 2,155 s each on 16 vCPUs (AMD EPYC, Intel Xeon).", "HSE06 levels in VASP, 4 runs (96 to 99 atoms): 229 to 238 s each on 16 vCPUs (AMD EPYC, Intel Xeon).", "r²SCAN optical spectrum in VASP, 4 runs (96 to 99 atoms): 619 to 1,046 s each on 16 vCPUs (AMD EPYC, Intel Xeon).", "r²SCAN response to a field in VASP (again, by damped steps, as the Born charges had missed their sum rule) (99 atoms): 2,760 s on 16 vCPUs (Intel Xeon)."]}